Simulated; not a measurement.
{"formula": "Lu2O3", "space_group": "Ia-3", "property": "point defect", "of": {"defect": "Ca on Lu's site", "site": ["Lu", "8a", 0, 0, 0]}, "method": {"name": "r²SCAN supercell at one k-point, searched from several starting structures in PBEsol, corrected for its size, and set against HSE06's band edges", "program": "VASP 6.6.1, with our DFT code for the band edges and the permittivity, and pydefect 0.10.1 for the correction", "known_error": "Twenty-four acceptors' levels were 0.26 eV from measured ones on average, and mostly too deep; formation energies were 0.5 eV off for Schottky and Frenkel pairs, nearly all in halides, and a like calculation of neutral oxygen vacancies was 0.8 eV off."}, "notes": ["Only the nearest neighbours are listed, so longer bonds may be left out. An element's sites are numbered in the order in which the structure lists them.", "The remaining notes are on the crystal's structure and ground state.", "The gap in r²SCAN is typically 20 to 30% too narrow, by our tests."], "caution": "Some of these results are doubtful; see the notes after them.", "values": {"stable_charges": null, "transition_levels": null, "formation_energy_with_fermi_level_at_valence_band_top_eV": null, "formation_energy_with_fermi_level_in_mid_gap_eV": null}, "structure": {"cell": {"a": 10.359}, "sites": [["Lu", "8a", 0, 0, 0], ["Lu", "24d", 0.2831, 0, 0.25], ["O", "48e", 0.0975, 0.1417, 0.6299]], "relaxed_in": "r²SCAN", "starting_structure": "a calculated one from the Materials Project"}, "ground_state": {"method": "r²SCAN", "program": "our DFT code", "energy_above_hull_meV_per_atom": 0, "magnetic_order": "none"}, "notes_on_the_results": {"notes": ["Charges from +1 to −1 were calculated, in a supercell of 80 atoms whose images lie 10.4 Å apart. There, at one mean-value k-point, away from Γ, VASP relaxed 29 defect structures with PBEsol, and then, with r²SCAN, the best at each charge that the defect held. A relaxation stops, often at its first step in the second functional, once it is predicted to gain under 4 meV more in the first or 8 meV in the second, and that gain is counted. One that runs out of steps may have up to 50 meV left. The size correction (after Kumagai and Oba) uses a static permittivity of 12.6. Each of two sites of Lu had its own search through the charges. The numbers here are for the site Lu1, on which the defect costs least in PBEsol at a charge of −1.", "The band edges are HSE06's, by our DFT code, 5.4 eV apart. Aligned by the mean electrostatic potential, HSE06's valence-band top lies 0.98 eV below r²SCAN's, and its conduction-band bottom 0.27 eV above r²SCAN's, whose gap is 4.10 eV with the supercell's settings. Unless it is said below, a deep level stays put while those edges move, so its depth changes by that edge's shift.", "The defect's levels aren't settled, since r²SCAN puts Lu's 4f levels so high that they make much of the valence-band top, and would take a hole that belongs elsewhere.", "What follows is what came out all the same, and none of it is settled. As the Fermi level rises through the gap, the defect's charge goes from 0 to −1. (0/−1) lies 0.70 eV above the valence-band top and 4.66 eV below the conduction-band bottom: its hole traps itself on a single O (one with 1 Ca and 3 Lu neighbours). That comes from the closed shell's own orbital, counted from the band edge, which avoids the self-interaction that spreads such a carrier. This level moves with that edge, so HSE06's shift is no part of its depth. In our tests a carrier that spreads this far over its neighbours came out 0.2 to 0.3 eV too deep in a cell of the usual size.", "At a charge of −1, it has 6 O at 2.33 Å, where Lu had 6 O at 2.23 Å. At a charge of 0 the defect has the trapped hole. 42% of its orbital is on one O, with 11% on one Lu and 9% on another O nearby. The first O's 3 bonds to Lu, of 2.15 to 2.25 Å, lengthen by between 0.04 and 0.10 Å, and its bond to Ca, of 2.33 Å, lengthens by 0.08 Å.", "At a charge of +1 it can rearrange, but the best such structure that was found misses being stable by 0.50 eV where it comes nearest: it has 6 O at 2.21 to 2.36 Å, where Lu had 6 O at 2.23 Å, and lies 0.3 Å off the site, and one O atom has moved 0.9 Å off its site, and two O have formed a bond of 1.56 Å.", "Formation energy, not settled: −0.27 eV with the Fermi level in mid-gap (1.72 eV at the valence-band top and −2.94 eV at the conduction-band bottom), under the conditions of growth that favour the defect most, with chemical potentials, counted from the elements at 0 K, of −5.34 eV for Ca and −8.00 eV for Lu, in equilibrium with O₂ gas at 1000 K and 1 bar and solid CaO from the Materials Project. Where the energy is below zero, the defect would form until it had moved the Fermi level.", "At a charge of 0 the defect can capture an electron from the conduction-band bottom, which frees 4.66 eV. Its luminescence isn't settled, since its levels aren't, so these numbers are only for information. The atoms then move, by 1.9 amu^½ Å in mass-weighted distance, and give 0.66 eV to phonons, so the emission peaks at 4.00 eV. Of that relaxation, 0.30 eV is the correction for the cell's size, mostly for the ions' polarisation beyond it. The motion and its forces are only those within the cell. By the forces that set off that motion, the phonons' mean energy is 54 meV, and so the Huang–Rhys factor is 12. That makes the band 0.44 eV wide at half its height in the cold, and 0.50 eV at 300 K. The two states' parabolas cross 6.0 eV up, which is the classical barrier to capture without light. Any error in HSE06's gap passes into these energies.", "The levels on the other site are only for information, and are from r²SCAN's energies, counted from HSE06's valence-band top. On Lu2 it costs 0.11 eV more in mid-gap, and has (+1/0) unsettled at 0.17 eV; (0/−1) at 0.89 eV, though that isn't settled. On Lu2 the levels aren't settled, since r²SCAN puts Lu's 4f levels so high that they make much of the valence-band top, and would take a hole that belongs elsewhere. So a lower state on another site may have been missed.", "The remaining notes are on the crystal's structure and ground state.", "Only estimates put some other structures of this formula higher, so one may still be lower. They rest partly on a stored DFT result in our DFT code's r²SCAN+rVV10, shifted by a fit to the scale of our DFT code's r²SCAN, and partly on a structure that a learned potential relaxed, and DFT didn't."]}, "run_times": {"this_property": ["Our DFT code, r²SCAN single point (40 atoms, 3×3×3 k-mesh): 17 s on 4 vCPUs (AMD EPYC).", "Our DFT code, HSE06 single point with band energies (40 atoms, 3×3×3 k-mesh, bands at 3 k-points): 3.6 min on 32 vCPUs (AMD EPYC).", "Our DFT code, r²SCAN single point with band energies (40 atoms, 32 k-points, bands at 4 k-points): 18 s on 4 vCPUs (AMD EPYC).", "Our DFT code, r²SCAN DFPT Γ-point phonons, permittivity and Born charges with their ground state (40 atoms, 3×3×3 k-mesh, further k-points of its own for the field's response): 3.4 min on 16 vCPUs (AMD EPYC).", "pydefect, finite-size charge corrections, 38 runs: 2 to 5 s each on 4 vCPUs (AMD EPYC), summing to 1.7 min.", "Its runs, timed or not, include those on the perfect crystal, and any on an element, but not those behind its hull of competing phases."]}}